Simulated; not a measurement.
{"formula": "MnP4O11", "space_group": "P-1", "property": "refractive index and optical absorption", "method": {"name": "r²SCAN+U by independent particles, moved to HSE06's gap, without excitons, local fields, phonons or spin–orbit coupling", "program": "dft", "known_error": "We have no test on magnets, and in our tests on 54 other crystals with direct gaps over 1.2 eV, it missed the refractive index measured below the gap by 3% on average."}, "notes": ["In a magnet one shift for all transitions is crude, and those within an ion's own shell, which colour many such crystals, are missing.", "The onsets share the error of HSE06's gap. We have no test on such salts of divalent manganese, and in our tests on ten ionic halides without moments, to which it gave 4 to 6 eV, HSE06 was 1.1 to 2.6 eV narrower than the measured band gap.", "The remaining notes are on the crystal's structure and ground state.", "In our tests on oxides of divalent Mn or Ni, the gap in r²SCAN with a U was mostly too narrow, by up to 1.8 eV.", "r²SCAN+U can choose the wrong magnetic order, or give one to a crystal that really has none."], "caution": "The crystal's structure or ground state is in some doubt; see the notes after the results.", "structure": {"cell": {"a": 9.302, "b": 9.344, "c": 10.799, "alpha": 108.8, "beta": 108.62, "gamma": 90.41}, "sites": [["Mn", "2i", 0.2245, 0.2664, 0.4933], ["Mn", "2i", 0.2556, 0.7671, 0.0214], ["P", "2i", 0.0868, 0.4454, 0.7501], ["P", "2i", 0.1022, 0.2339, 0.9119], ["P", "2i", 0.1055, 0.9114, 0.768], ["P", "2i", 0.2344, 0.5807, 0.3919], ["P", "2i", 0.261, 0.9161, 0.5608], ["P", "2i", 0.4139, 0.0955, 0.2802], ["P", "2i", 0.4327, 0.245, 0.0777], ["P", "2i", 0.4447, 0.5764, 0.2355], ["O", "2i", 0.0277, 0.7542, 0.0394], ["O", "2i", 0.0469, 0.1776, 0.2969], ["O", "2i", 0.0785, 0.335, 0.6138], ["O", "2i", 0.0899, 0.5365, 0.2559], ["O", "2i", 0.0929, 0.0905, 0.7833], ["O", "2i", 0.1422, 0.3677, 0.8688], ["O", "2i", 0.1773, 0.5967, 0.8141], ["O", "2i", 0.1909, 0.8642, 0.654], ["O", "2i", 0.1893, 0.03, 0.5037], ["O", "2i", 0.2134, 0.9143, 0.9032], ["O", "2i", 0.2297, 0.5131, 0.4954], ["O", "2i", 0.2525, 0.2397, 0.0367], ["O", "2i", 0.2584, 0.7614, 0.4427], ["O", "2i", 0.2967, 0.9625, 0.2013], ["O", "2i", 0.3225, 0.6074, 0.124], ["O", "2i", 0.3688, 0.5345, 0.3375], ["O", "2i", 0.388, 0.2316, 0.384], ["O", "2i", 0.4147, 0.3171, 0.6804], ["O", "2i", 0.4336, 0.9698, 0.6467], ["O", "2i", 0.4756, 0.1483, 0.1745], ["O", "2i", 0.4915, 0.1966, 0.9621], ["O", "2i", 0.4975, 0.4121, 0.1751]], "relaxed_in": "r²SCAN+U (U = 1.7 eV on Mn)", "starting_structure": "a measured one from the Crystallography Open Database"}, "values": {"refractive_index_at_long_wavelengths": 1.58, "electronic_permittivity": 2.51, "refractive_index_at_589_nm": 1.6, "refractive_index_at_589_nm_by_polarisation": {"at 43° from b": 1.59, "at 15° from c": 1.59, "at 57° from a": 1.61}, "birefringence_at_long_wavelengths": 0.018, "birefringence_at_589_nm": 0.018, "abbe_number": 74, "onset_of_direct_absorption_at_1_per_μm_eV": 6.52, "onset_above_band_gap_eV": 1.28, "onset_of_direct_absorption_at_10_per_μm_eV": 8.55, "direct_absorption_at_589_nm_per_μm": 0, "efficiency_of_an_ideal_solar_cell_0.5_μm_thick_by_direct_absorption_percent": 0.0}, "ground_state": {"method": "r²SCAN+U", "program": "dft", "energy_above_hull_meV_per_atom": 5, "magnetic_order": "ferrimagnetic", "kind_of_order_is_decided_in_this_method": false}, "notes_on_the_results": {"notes": ["Every transition is moved up by 1.08 eV, which makes the least direct gap 5.25 eV, as in HSE06. That is also its band gap, to within 0.02 eV.", "The transition across r²SCAN+U's least direct gap, at Γ, is forbidden or nearly so: its Kane energy 2|p|²/m is under 0.01 eV. The first transition at that point whose mean Kane energy is 1 eV or more lies 2.91 eV higher.", "Direct absorption that is under 1 per μm, but can still matter in a thick piece, begins at the least direct gap of 5.25 eV.", "The polarisations' onsets lie close together: their spread, from where one reaches 1 per μm to where all do, is 0.04 eV.", "Up to 12 eV, the mean ε₂, smoothed by 0.1 eV, has a peak of 3.0 at 11.4 eV.", "The remaining notes are on the crystal's structure and ground state.", "The crystal lies 5 meV per atom above another structure of this formula, a measured one (COD 8104075) in space group P2_1/c.", "The magnetic order is undecided, since the lowest states are too close to rank with confidence. Its opposed Mn moments are equal, as in an antiferromagnet, and it counts as ferrimagnetic only because no symmetry relates their sites."]}, "run_times": {"this_property": ["HSE06 single point with band energies (64 atoms, 8 k-points, bands at 5 k-points, spin-polarised): 91 s on 32 vCPUs (AMD EPYC).", "r²SCAN+U single point with independent-particle optics (64 atoms, 48 k-points, 404 bands, k·p interpolation between the k-points, spin-polarised): 4.6 min on 16 vCPUs (AMD EPYC).", "r²SCAN+U single point with independent-particle optics (64 atoms, 48 k-points, 1 k-point for the optics, 127 empty bands, spin-polarised): 4.2 min on 16 vCPUs (AMD EPYC).", "Together these used 3.2 vCPU-hours."]}}